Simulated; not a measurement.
{"formula": "Mg4Zn", "space_group": "I4/m", "property": "plasma frequency and Fermi velocity", "method": {"name": "r²SCAN", "program": "The DFT code and BoltzTraP2 26.3.1", "known_error": "In our tests on 28 metals, its plasma frequencies missed the measured ones by 13% in the median and were mostly too high, most of all in the magnets Fe and FeSn, at 1.7 and 2.6 times the measured."}, "notes": ["BoltzTraP2 interpolated the bands from 294 irreducible k-points. The sums over the Fermi surface are at 300 K, without spin–orbit coupling. The plasma frequency is Drude's, unscreened. All electrons are taken to have one mean free path λ, which isn't calculated. Correlations that make electrons heavier are left out."], "structure": {"cell": {"a": 7.904, "c": 3.292}, "sites": [["Mg", "8h", 0.2213, 0.4164, 0], ["Zn", "2a", 0, 0, 0]], "relaxed_in": "r²SCAN", "starting_structure": "a calculated one from the Alexandria database"}, "values": {"plasma_frequency_eV": 7.32, "rms_fermi_velocity_1e5_m_per_s": 10.8, "resistivity_times_mean_free_path_1e-16_ohm_m2": 10.6, "lowest_plasma_frequency_eV": 6.95, "highest_plasma_frequency_eV": 7.5, "resistivity_times_mean_free_path_along_best_axis_1e-16_ohm_m2": 10.2, "resistivity_times_mean_free_path_along_worst_axis_1e-16_ohm_m2": 11.5}, "ground_state": {"method": "r²SCAN", "program": "dft", "energy_above_hull_meV_per_atom": 40, "magnetic_order": "none"}, "notes_on_the_results": {"notes": ["The plasma frequency is 7.50 eV in the ab plane and 6.95 along c, with a root mean square of 7.32. On their own k-mesh, these sums have 0.36 states per eV and atom at the Fermi level.", "The resistivity times λ is 10.2 × 10⁻¹⁶ Ω m² in the ab plane and 11.5 along c, with a harmonic mean of 10.6."]}, "run_times": {"this_property": ["r²SCAN single point with band energies, 3 runs (5 atoms, 648 k-points): from 11 s (bands at 143 k-points) to 16 s (bands at 320 k-points) on 4 vCPUs (AMD EPYC), summing to 40 s.", "BoltzTraP2, band interpolation and Boltzmann transport, 2 runs (5 atoms, 3 bands): 10 s (143 irreducible k-points) and 11 s (294 irreducible k-points) on 4 vCPUs (AMD EPYC).", "Together these used 4.1 vCPU-minutes."]}}